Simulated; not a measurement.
{"formula": "MnPdTe", "space_group": "F-43m", "property": "magnetic ground state among collinear orders", "method": {"name": "r²SCAN", "program": "dft", "known_error": "On metals of V to Ni other than oxides and halides in our tests, it told rightly whether a magnet has a net moment or is an antiferromagnet in 82 of 96, made strong magnets' net moments 14% too large on average, and gave moments to 13 of 22 that have no magnetic order. Its competing phases and elements may have used any of our builds. Put on one zero, their energies agreed within 0.13 meV per atom in nine of ten, but about one magnetic run in fifty ended in another state."}, "notes": ["The moments are spins alone, and a site's is that within a sphere whose radius is about 0.4 of its atom's shortest bond.", "The values with spin–orbit coupling rest on a further run, with no atom moved and the spins started along c. All the others leave it out.", "r²SCAN can give a metal moments that are too large, or that the real one lacks, and can choose the wrong order.", "r²SCAN's large moments on Mn made several metals' volumes over 5% too large in our tests."], "caution": "Some of these results are doubtful; see the notes after them.", "values": {"magnetic_order": "antiferromagnetic", "kind_of_order_is_decided_in_this_method": true, "net_moment_μB_per_formula_unit": 0.0, "site_moments_μB": {"Mn": [4.36, -4.36]}, "with_spin_orbit": {"sizes_of_spin_moments_μB": {"Mn": 4.36}}, "without_it_on_the_same_k_points": {"sizes_of_spin_moments_μB": {"Mn": 4.36}}, "list_of_orders": [{"order": "the ground state's order (spins opposed in 2/3 of the Mn–Mn pairs at 4.47 Å and 1/3 at 6.32 Å)", "energy_meV_per_magnetic_atom": -14.8}, {"order": "spins opposed in half of the Mn–Mn pairs at 4.47 Å and all at 6.32 Å", "energy_meV_per_magnetic_atom": -14.6}, {"order": "spins opposed in 2/3 of the Mn–Mn pairs at 4.47 Å and none at 6.32 Å", "energy_meV_per_magnetic_atom": -11.1}, {"order": "parallel spins", "energy_meV_per_magnetic_atom": 0}]}, "structure": {"cell": {"a": 6.317}, "sites": [["Mn", "4a", 0, 0, 0], ["Pd", "4c", 0.25, 0.25, 0.25], ["Te", "4b", 0.5, 0.5, 0.5]], "relaxed_in": "r²SCAN", "starting_structure": "a calculated one from the Materials Project"}, "ground_state": {"method": "r²SCAN", "program": "dft", "energy_above_hull_meV_per_atom": 58}, "notes_on_the_results": {"notes": ["By their coarse meshes of k-points, the list's energies can be several meV off.", "Learned potentials relaxed some other structures of this formula and put them higher, and DFT didn't calculate them, so one may still be lower.", "Spins are opposed in 2/3 of the Mn–Mn pairs at 4.47 Å and in 1/3 at 6.32 Å. The pairs that Te bridges at over 140° are Mn–Te–Mn at 6.32 Å (180°), 1/3 opposed.", "This is the lowest state found from four collinear starts. The list's distances and energies, per Mn, are from rougher runs with fewer k-points, on the structure relaxed from parallel spins. With the full k-points, and relaxed only where that promised a gain, this state lies 14.8 meV per Mn below parallel spins. Relaxing this order promised next to no gain, so its structure is the one to which the parallel start relaxed.", "The ground state's bands, in r²SCAN, touch or overlap only slightly, and that functional can close a real gap."]}}